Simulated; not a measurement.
{"formula": "Ca2Zn5Ga", "space_group": "Cmcm", "property": "Bader charges", "method": {"name": "r²SCAN, with Bader's analysis of the density", "program": "our DFT code", "known_error": "In our tests on over 100 crystals, our DFT code's and VASP's mean charges of an element differed by 0.01 e in the median, and by about 0.3 e at most, in perchlorates, where our DFT code's match a calculation with all the electrons."}, "notes": ["Sites are numbered by element in the order of the structure's list, and are given only where an element's atoms differ by 0.05 e or more.", "A Bader charge is not an oxidation state: in a salt it's usually smaller, and in an alloy it also counts how the atoms share the space.", "Our own script averages the atoms' charges, and gives any maximum of the density on a bond between two like atoms of a non-metal or metalloid to those atoms.", "Electrons between the atoms, as in an electride, count as an atom's unless the density has a maximum there."], "structure": {"cell": {"a": 4.377, "b": 15.91, "c": 8.939}, "sites": [["Ca", "4a", 0, 0, 0], ["Ca", "4c", 0, 0.2011, 0.25], ["Zn", "4c", 0, 0.4, 0.25], ["Zn", "8f", 0, 0.1849, 0.6088], ["Zn", "8f", 0, 0.3478, 0.5192], ["Ga", "4c", 0, 0.5587, 0.25]], "relaxed_in": "r²SCAN", "starting_structure": "a calculated one from the Alexandria database"}, "values": {"mean_charges_e": {"Ca": 1.37, "Zn": -0.38, "Ga": -0.85}, "charges_of_unlike_sites_e": {"Zn1": -0.22, "Zn2": -0.39, "Zn3": -0.45}, "mean_basin_volumes_Å3": {"Ca": 14.3, "Zn": 19.7, "Ga": 28.6}}, "ground_state": {"method": "r²SCAN", "program": "our DFT code", "energy_above_hull_meV_per_atom": 34, "magnetic_order": "none"}, "run_times": {"this_property": ["Our DFT code, r²SCAN single point with Bader charges (16 atoms, 288 k-points): 40 s on 16 vCPUs (Intel Xeon)."]}}